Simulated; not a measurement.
{"formula": "Nb5Rh6Au", "space_group": "Immm", "property": "electric field gradients and quadrupole couplings", "method": {"name": "r²SCAN", "program": "dft", "known_error": "These runs use's own PAW data, which differ from the ground state's."}, "notes": ["The gradients are for atoms at rest. Vzz is the tensor's principal value of largest size. A coupling is the size of eQVzz/h, for the isotope's tabulated quadrupole moment Q (Stone, IAEA, INDC(NDS)-0833, 2021). A site's number counts its element's sites in the structure's order.", "Spin–orbit coupling is left out, which can move the gradients at and beside Au. In our tests it moved some heavy elements' by next to nothing, and Bi's in Bi₂Se₃ by over half."], "structure": {"cell": {"a": 4.043, "b": 7.643, "c": 12.086}, "sites": [["Nb", "2a", 0, 0, 0], ["Nb", "4i", 0, 0, 0.3304], ["Nb", "4j", 0.5, 0, 0.1553], ["Rh", "4h", 0, 0.2463, 0.5], ["Rh", "8l", 0, 0.2523, 0.1689], ["Au", "2d", 0.5, 0, 0.5]], "relaxed_in": "r²SCAN", "starting_structure": "a calculated one from the Alexandria database"}, "values": {"sites": {"Nb1": {"Vzz_1e21_V_per_m2": 3.78, "asymmetry": 0.24, "isotope": "93Nb", "quadrupole_coupling_size_MHz": 29.2, "highest_NQR_line_MHz": 4.85}, "Nb2": {"Vzz_1e21_V_per_m2": 0.81, "asymmetry": 0.35, "isotope": "93Nb", "quadrupole_coupling_size_MHz": 6.24, "highest_NQR_line_MHz": 1.03}, "Nb3": {"Vzz_1e21_V_per_m2": -2.07, "asymmetry": 0.69, "isotope": "93Nb", "quadrupole_coupling_size_MHz": 16.0, "highest_NQR_line_MHz": 2.56}, "Rh1": {"Vzz_1e21_V_per_m2": -3.87, "asymmetry": 0.1}, "Rh2": {"Vzz_1e21_V_per_m2": 3.26, "asymmetry": 0.31}, "Au": {"Vzz_1e21_V_per_m2": 4.51, "asymmetry": 0.32, "Vzz_axis": "along c", "isotope": "197Au", "quadrupole_coupling_size_MHz": 59.6, "highest_NQR_line_MHz": 30.3}}}, "ground_state": {"method": "r²SCAN", "program": "dft", "energy_above_hull_meV_per_atom": 30, "magnetic_order": "none"}, "notes_on_the_results": {"notes": ["By Löwdin's projections in the DFT code, Au's d orbitals hold 9.53 electrons, and dxy + dx²−y² − (dxz + dyz)/2 − dz² is +0.02, with z along the axis of Vzz. These counts move charge from anions to cations, so they compare only between sites with like neighbours, and to about 0.03 electron. A positive imbalance makes Vzz more positive, but uneven p orbitals, which aren't counted, often outweigh it.", "The gradient at Au is less sure than the known error says. Those of linear gold(I) were 11 to 38% too small, and those of square-planar gold(III) up to 1.9 mm/s off, most of all where the measured one is near zero.", "At Nb1, Nb2, Nb3, Rh1 and Rh2, a coarser mesh of k-points may change the gradient by up to a quarter, or by 0.04 × 10²¹ V/m² where it is small."]}, "run_times": {"this_property": ["r²SCAN single point with electric field gradients (12 atoms, 1,080 k-points): 2.5 min on 4 vCPUs (Intel Xeon).", "r²SCAN single point with electric field gradients on a coarser k-mesh as a check (12 atoms, 540 k-points): 33 s on 4 vCPUs (Intel Xeon).", "r²SCAN single point (12 atoms, 540 k-points): 18 s on 16 vCPUs (AMD EPYC).", "Together these used 17 vCPU-minutes."]}}